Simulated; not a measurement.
{"formula": "C32H26F10N2O4", "space_group": "P-1", "property": "relaxed structure and formation energy", "method": {"name": "r²SCAN+rVV10", "program": "dft", "known_error": "On molecular and organic crystals with hydrogen in our tests, none with a Hubbard U, it put 14 formation energies 0.1 eV per atom below their measured enthalpies, and made volumes 5% too small, on average. Its competing phases and elements may have used any of our builds. Put on one zero, their energies agreed within 0.13 meV per atom in nine of ten, but about one magnetic run in fifty ended in another state."}, "notes": ["The hull is built from a list of measured and predicted phases of these elements, in the same method. Most of those were relaxed by a learned potential and then loosely by DFT, which in a few left the potential's cell as it was.", "The formation energy leaves out zero-point energy, which matters with so much hydrogen, and in our tests those of compounds rich in N–H bonds lay 0.06 to 0.19 eV per atom below their measured enthalpies.", "The cohesive energy is relative to free atoms, and not to free molecules.", "An organic compound can lie far above the hull and still keep, since its bonds change only over high barriers.", "The groups are judged by their atoms' distances, and leave out bonds to metals.", "A label such as C1 counts that element's sites, in the structure's order.", "The formation energy is relative to graphite, H₂ molecules, O₂ molecules, N₂ molecules and F₂ molecules.", "Our list of phases has no other structure of this formula, so none was compared.", "In a crystal of molecules, the gap in r²SCAN+rVV10 was typically 35 to 45% narrower than by G₀W₀ in our tests."], "structure": {"cell": {"a": 6.741, "b": 7.97, "c": 14.79, "alpha": 76.95, "beta": 80.34, "gamma": 67.39}, "sites": [["C", "2i", 0.0195, 0.0368, 0.04], ["C", "2i", 0.0973, 0.1052, 0.744], ["C", "2i", 0.1459, 0.9031, 0.7514], ["C", "2i", 0.169, 0.8272, 0.6724], ["C", "2i", 0.1745, 0.7842, 0.8376], ["C", "2i", 0.2174, 0.6389, 0.678], ["C", "2i", 0.2263, 0.5942, 0.846], ["C", "2i", 0.2445, 0.5256, 0.7653], ["C", "2i", 0.2457, 0.5568, 0.5928], ["C", "2i", 0.2717, 0.4663, 0.9375], ["C", "2i", 0.2777, 0.3613, 0.3419], ["C", "2i", 0.2909, 0.2026, 0.4068], ["C", "2i", 0.2983, 0.3573, 0.2476], ["C", "2i", 0.3287, 0.0401, 0.3764], ["C", "2i", 0.3385, 0.1947, 0.2154], ["C", "2i", 0.354, 0.0369, 0.282], ["H", "2i", 0.0668, 0.8244, 0.2272], ["H", "2i", 0.1141, 0.1704, 0.6715], ["H", "2i", 0.1667, 0.5247, 0.9959], ["H", "2i", 0.1501, 0.9177, 0.6049], ["H", "2i", 0.168, 0.4552, 0.6051], ["H", "2i", 0.2062, 0.1285, 0.7828], ["H", "2i", 0.1801, 0.6615, 0.5331], ["H", "2i", 0.3017, 0.8424, 0.9434], ["H", "2i", 0.2844, 0.3786, 0.7706], ["H", "2i", 0.256, 0.3356, 0.9363], ["H", "2i", 0.3061, 0.11, 0.1072], ["H", "2i", 0.4376, 0.4338, 0.9521], ["H", "2i", 0.4167, 0.4839, 0.5739], ["O", "2i", 0.2055, -0.0032, 0.0596], ["O", "2i", 0.3664, 0.1949, 0.1232], ["N", "2i", 0.1622, 0.8585, 0.9186], ["F", "2i", 0.2384, 0.5192, 0.3706], ["F", "2i", 0.2601, 0.2075, 0.498], ["F", "2i", 0.2773, 0.5128, 0.186], ["F", "2i", 0.3329, 0.8881, 0.4382], ["F", "2i", 0.3906, 0.8783, 0.2539]], "relaxed_in": "r²SCAN+rVV10", "before_relaxation": {"source": "a measured one from the Crystallography Open Database", "space_group": "P-1", "cell": {"a": 6.98, "b": 8.134, "c": 15.008, "alpha": 78.38, "beta": 80.22, "gamma": 67.53}, "sites": [["C", "2i", 0.0161, 0.0393, 0.039], ["C", "2i", 0.0911, 0.1114, 0.7399], ["C", "2i", 0.1443, 0.9116, 0.7479], ["C", "2i", 0.1689, 0.8319, 0.6709], ["C", "2i", 0.1726, 0.8003, 0.8325], ["C", "2i", 0.219, 0.6475, 0.6766], ["C", "2i", 0.2231, 0.615, 0.841], ["C", "2i", 0.2439, 0.5427, 0.762], ["C", "2i", 0.2502, 0.562, 0.5923], ["C", "2i", 0.2634, 0.4952, 0.9311], ["C", "2i", 0.2819, 0.3501, 0.3395], ["C", "2i", 0.2968, 0.1949, 0.399], ["C", "2i", 0.3011, 0.3506, 0.2469], ["C", "2i", 0.333, 0.0399, 0.3651], ["C", "2i", 0.3406, 0.1954, 0.2109], ["C", "2i", 0.3564, 0.0407, 0.2722], ["H", "2i", 0.0487, 0.8339, 0.233], ["H", "2i", 0.0979, 0.1626, 0.6765], ["H", "2i", 0.1435, 0.5337, 0.9747], ["H", "2i", 0.154, 0.906, 0.6129], ["H", "2i", 0.1713, 0.4845, 0.6023], ["H", "2i", 0.187, 0.1346, 0.7701], ["H", "2i", 0.1998, 0.6543, 0.5418], ["H", "2i", 0.2755, 0.8752, 0.9292], ["H", "2i", 0.2763, 0.4164, 0.769], ["H", "2i", 0.2923, 0.3733, 0.9235], ["H", "2i", 0.3244, 0.1232, 0.1038], ["H", "2i", 0.3826, 0.4995, 0.953], ["H", "2i", 0.3954, 0.4942, 0.5785], ["O", "2i", 0.1933, 0.0221, 0.0514], ["O", "2i", 0.3703, 0.2003, 0.1187], ["N", "2i", 0.1595, 0.8784, 0.9119], ["F", "2i", 0.2444, 0.5023, 0.3724], ["F", "2i", 0.272, 0.1954, 0.4897], ["F", "2i", 0.28, 0.5057, 0.1899], ["F", "2i", 0.3428, 0.8884, 0.4228], ["F", "2i", 0.3949, 0.8875, 0.24]]}}, "values": {"formation_energy_eV_per_atom": -0.42, "energy_above_hull_meV_per_atom": 306, "cohesive_energy_eV_per_atom": 4.98, "band_gap_eV": 3.11, "gap_is_direct": true, "least_direct_gap_eV": 3.11, "density_g_per_cm3": 1.62, "volume_Å3_per_atom": 9.62, "magnetic_order": "none", "covalent_groups_of_non_metals_per_formula_unit": {"C20H24N2O2": 1, "C6HF5O": 2}, "dimensions_of_bonding": 0, "is_polar": false, "nearest_neighbours_Å": {"H–O": 1.0, "H–N": 1.02, "C–H": 1.08, "C–O": 1.24, "C–F": 1.33, "C–C": 1.38}, "neighbours": {"C1": "1 O at 1.24 Å, 1 N at 1.33 Å (O–C–N 127°) and 1 C at 1.53 Å", "C2, C9 and C10": "3 H at 1.09 Å and 1 C at 1.50 Å", "C3, C6 and C7": "3 C at 1.39 to 1.50 Å", "C4 and C8": "1 H at 1.08 to 1.09 Å and 2 C at 1.39 Å (C–C–C 122°)", "C5": "2 C at 1.40 Å and 1 N at 1.43 Å", "C11, C12, C13, C14 and C16": "1 F at 1.33 to 1.34 Å and 2 C at 1.38 to 1.39 Å", "C15": "1 O at 1.34 Å and 2 C at 1.39 Å", "H1, H2, H3, H4, H5, H6, H7, H9, H10, H12 and H13": "1 C at 1.08 to 1.09 Å", "H8": "1 N at 1.02 Å, facing 1 O at 2.22 Å (N–H···O 133°)", "H11": "1 O at 1.00 Å, facing 1 O at 1.64 Å (O–H···O 168°)", "O1": "1 C at 1.24 Å", "O2": "1 H at 1.00 Å and 1 C at 1.34 Å", "N": "1 H at 1.02 Å and 2 C at 1.33 and 1.43 Å (C–N–C 125°)", "F1, F2, F3, F4 and F5": "1 C at 1.33 to 1.34 Å"}, "lowest_mixture_of_other_formulas": [{"formula": "C", "share_of_atoms": 0.426}, {"formula": "(H3O)F", "space_group": "Pnma", "share_of_atoms": 0.27, "formation_energy_eV_per_atom": -1.363, "structure_is_from": "the Materials Project"}, {"formula": "NH4(HF)3F", "space_group": "R3c", "share_of_atoms": 0.162, "formation_energy_eV_per_atom": -1.365, "structure_is_from": "the Materials Project"}, {"formula": "NH4HF2", "space_group": "Pmna", "share_of_atoms": 0.108, "formation_energy_eV_per_atom": -1.183, "structure_is_from": "the Materials Project"}, {"formula": "CH4", "space_group": "I-43m", "share_of_atoms": 0.034, "formation_energy_eV_per_atom": -0.258, "structure_is_from": "the Materials Project"}], "energy_above_that_mixture_meV_per_atom": 306}, "measured": ["Measured at 170 K: a = 6.980 Å, b = 8.134 Å, c = 15.008 Å, α = 78.38°, β = 80.22° and γ = 67.53° (Piotrkowska et al., CrystEngComm, 2007; COD 7203074). The relaxed volume is 7.2% smaller. In the measured cell, the relaxed fractional coordinates put every atom but H within 0.23 Å of its measured place, and every H within 0.53 Å. A measured place of H is often rough, above all where it was found with X-rays, which hardly see H and put it too near the atom that it is bonded to."], "notes_on_the_results": {"notes": ["DFT reaches this structure both by itself and after a learned potential has taken the relaxation's first steps. No distortion of lower symmetry was looked for, except any that an order of spins or orbitals brings, so the crystal may be unstable against one.", "Its volume ends 7% smaller than in the measured structure from which it began. The calculation leaves out thermal and zero-point expansion.", "The strongest bonds, judged by their lengths, form separate C₂₀H₂₄O₂N₂ and C₆HOF₅ groups, and the shortest contact between those is H–O at 1.64 Å. Between atoms other than H it is O–O at 2.62 Å.", "No moments survive from a start with parallel spins.", "The band gap is direct, at the zone-boundary point k = (0.5, 0.5, 0.5). Here k is in the reciprocal axes of the conventional cell."]}, "run_times": {"relaxation_and_ground_state": ["The learned potential PET-MAD, first guess at the structure, which DFT may not use (74 atoms): 59 s on 4 vCPUs (AMD EPYC).", "r²SCAN+rVV10 single point, 2 runs (74 atoms, 18 k-points, spin-polarised): 23 to 26 s each on 16 vCPUs (Intel Xeon).", "r²SCAN+rVV10 relaxation, 3 runs (74 atoms): from 42 s (18 k-points, 17 steps) to 78 s (12 k-points, 18 steps) on 16 vCPUs, summing to 2.9 min.", "r²SCAN+rVV10 single point with band energies, 2 runs (74 atoms, 18 k-points): 17 s (bands at 24 k-points) and 43 s (bands at 94 k-points) on 16 vCPUs (Intel Xeon).", "Together these used 79 vCPU-minutes."]}}